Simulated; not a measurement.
{"formula": "ZnFeGe2O6", "space_group": "C2/c", "property": "Bader charges", "method": {"name": "r²SCAN+U (U = 2.5 eV on Fe), with Bader's analysis of the density", "program": "our DFT code", "known_error": "In our tests on over 100 crystals, our DFT code's and VASP's mean charges of an element differed by 0.01 e in the median, and by about 0.3 e at most, in perchlorates, where our DFT code's match a calculation with all the electrons."}, "notes": ["A Bader charge is not an oxidation state: in a salt it's usually smaller, and in an alloy it also counts how the atoms share the space.", "Our own script averages the atoms' charges, and gives any maximum of the density on a bond between two like atoms of a non-metal or metalloid to those atoms.", "The remaining notes are on the crystal's structure and ground state.", "In our tests on oxides, the gap in r²SCAN with a U missed measured ones by 0.5 eV on average, and was about as often too wide as too narrow.", "r²SCAN+U can choose the wrong magnetic order, or give one to a crystal that really has none."], "values": {"mean_charges_e": {"Zn": 1.41, "Fe": 1.52, "Ge": 2.45, "O": -1.31}, "mean_basin_volumes_Å3": {"Zn": 9.1, "Fe": 9.3, "Ge": 7.9, "O": 13.2}}, "structure": {"cell": {"a": 9.756, "b": 9.132, "c": 5.19, "beta": 101.58}, "sites": [["Zn", "4e", 0, 0.2321, 0.25], ["Fe", "4e", 0, 0.592, 0.25], ["Ge", "8f", 0.1986, 0.0927, 0.7786], ["O", "8f", 0.1143, 0.2405, 0.6119], ["O", "8f", 0.119, 0.4081, 0.1428], ["O", "8f", 0.1412, 0.067, 0.0838]], "relaxed_in": "r²SCAN+U (U = 2.5 eV on Fe)", "starting_structure": "a calculated one from the Materials Project"}, "ground_state": {"method": "r²SCAN+U", "program": "our DFT code", "energy_above_hull_meV_per_atom": 26, "magnetic_order": "antiferromagnetic"}, "run_times": {"this_property": ["Our DFT code, r²SCAN+U single point with Bader charges (40 atoms, 96 k-points, spin-polarised): 65 s on 16 vCPUs (AMD EPYC)."]}}